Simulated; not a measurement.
{"formula": "VO3", "space_group": "C2/m", "property": "band gap and magnetic moments under pressure", "method": {"name": "r²SCAN+rVV10, from cells of slightly less and more volume with the shape and atoms relaxed, at 0 K", "program": "dft", "known_error": "In our tests of r²SCAN on nine mostly stiff crystals without moments, the gap's dE/d ln V was on average 1.0 eV from the measured one and its dE/dP 7 meV per GPa, though a soft crystal's error per GPa can be many times that, and those tests say nothing of a magnet's slopes."}, "notes": ["Its molecules, chains or layers are only weakly bound to one another, so the modulus, and any slope per GPa, is rough.", "The remaining notes are on the crystal's structure and ground state.", "Where the moments lie on non-metals, the gap in r²SCAN+rVV10 can be far narrower than a hybrid functional's.", "r²SCAN+rVV10 can choose the wrong magnetic order, or give one to a crystal that really has none."], "caution": "The crystal's structure or ground state is in some doubt; see the notes after the results.", "values": {"gap_slope_with_pressure_meV_per_GPa": 103, "gap_slope_with_log_volume_eV": -1.28, "least_direct_gap_slope_with_log_volume_eV": -1.22, "log_moment_slope_with_log_volume": 0.01, "hydrostatic_bulk_modulus_GPa": 12.4}, "structure": {"cell": {"a": 11.617, "b": 3.59, "c": 10.472, "beta": 94.16}, "sites": [["V", "4i", 0.0751, 0, 0.1486], ["V", "4i", 0.2161, 0, 0.8491], ["O", "4i", 0.0728, 0, 0.2972], ["O", "4i", 0.0744, 0, 0.9096], ["O", "4i", 0.1948, 0, 0.7008], ["O", "4i", 0.2468, 0, 0.1103], ["O", "4i", 0.3879, 0, 0.8819], ["O", "4i", 0.4518, 0, 0.4746]], "relaxed_in": "r²SCAN+rVV10", "starting_structure": "a calculated one from the Alexandria database"}, "ground_state": {"method": "r²SCAN+rVV10", "program": "dft", "energy_above_hull_meV_per_atom": 48, "band_gap_eV": 0.46, "magnetic_order": "antiferromagnetic"}, "notes_on_the_results": {"notes": ["With 2% less and more volume (steps of 0.02 in ln V), and the shape and atoms relaxed, in the same magnetic order, the pressure changes by +0.27 and −0.22 GPa, which is a bulk modulus of 12.4 GPa. Each 1% of volume changes a by 0.02%, b by −0.01% and c by 0.97%, and the angles too.", "The r²SCAN+rVV10 gap changes by +27 meV when squeezed and by −24 meV when stretched, so dE/d ln V is −1.28 eV and dE/dP is 103.2 meV per GPa.", "The least direct gap changes by +25 meV when squeezed and by −23 meV when stretched, so its dE/d ln V is −1.22 eV and its dE/dP is 98.8 meV per GPa.", "The integral of the spin density's size, which is 0.13 μB per atom, changes by −0.02% when squeezed and by +0.02% when stretched, so d ln m/d ln V is 0.01.", "The remaining notes are on the crystal's structure and ground state.", "Learned potentials relaxed some other structures of this formula and put them higher, and DFT didn't calculate them, so one may still be lower."]}, "run_times": {"this_property": ["r²SCAN+rVV10 relaxation in a fixed cell, 11 runs (32 atoms, 90 k-points, spin-polarised): from 61 s (1 step) to 4.1 min (6 steps) on 16 vCPUs (AMD EPYC), summing to 21 min.", "r²SCAN+rVV10 single point with band energies, 3 runs (32 atoms, 90 k-points, bands at 42 k-points, spin-polarised): 52 to 61 s each on 16 vCPUs (AMD EPYC), summing to 2.9 min.", "Together these used 6.3 vCPU-hours."]}}